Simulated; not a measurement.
{"formula": "LiPbI3", "space_group": "P2_1/m", "property": "Bader charges", "method": {"name": "r²SCAN+rVV10, with Bader's analysis of the density", "program": "our DFT code", "known_error": "In our tests on over 100 crystals, our DFT code's and VASP's mean charges of an element differed by 0.01 e in the median, and by about 0.3 e at most, in perchlorates, where our DFT code's match a calculation with all the electrons."}, "notes": ["Sites are numbered by element in the order of the structure's list, and are given only where an element's atoms differ by 0.05 e or more.", "A Bader charge is not an oxidation state: in a salt it's usually smaller, and in an alloy it also counts how the atoms share the space.", "Our own script averages the atoms' charges, and gives any maximum of the density on a bond between two like atoms of a non-metal or metalloid to those atoms.", "The values leave out spin–orbit coupling.", "The remaining notes are on the crystal's structure and ground state.", "Without spin–orbit coupling, the gap in r²SCAN+rVV10 of a halide of Tl or Pb is typically about 10% too narrow.", "With spin–orbit coupling a gap in r²SCAN+rVV10 is usually too narrow, so it needn't be nearer the real one than the gap without."], "caution": "The crystal's structure or ground state is in some doubt; see the notes after the results.", "values": {"mean_charges_e": {"Li": 0.89, "Pb": 1.02, "I": -0.64}, "charges_of_unlike_sites_e": {"I1": -0.79, "I2": -0.61, "I3": -0.51}, "mean_basin_volumes_Å3": {"Li": 4.2, "Pb": 26.9, "I": 53.5}}, "structure": {"cell": {"a": 7.645, "b": 4.639, "c": 10.892, "beta": 91.78}, "sites": [["Li", "2e", 0.1222, 0.25, 0.412], ["Pb", "2e", 0.4063, 0.25, 0.8316], ["I", "2e", 0.0439, 0.25, 0.6627], ["I", "2e", 0.4636, 0.25, 0.3452], ["I", "2e", 0.7603, 0.25, -0.0046]], "relaxed_in": "r²SCAN+rVV10", "starting_structure": "a calculated one from the Alexandria database"}, "ground_state": {"method": "r²SCAN+rVV10", "program": "our DFT code", "energy_above_hull_meV_per_atom": 19, "magnetic_order": "none"}, "notes_on_the_results": {"notes": ["The remaining notes are on the crystal's structure and ground state.", "Learned potentials relaxed some other structures of this formula and put them higher, and DFT didn't calculate them, so one may still be lower."]}, "run_times": {"this_property": ["Our DFT code, r²SCAN+rVV10 single point with Bader charges (10 atoms, 96 k-points): 60 s on 4 vCPUs (Intel Xeon)."]}}